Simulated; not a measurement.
{"formula": "NiTe", "space_group": "R-3m", "property": "optical response and colour of a metal", "method": {"name": "r²SCAN+rVV10", "program": "dft", "known_error": "In our tests on 21 metals, its reflectance near 633 nm missed the measured one by 4 percentage points in the median, but by 19 to 28 in copper, TiN and AuAl₂, and in an earlier test by 38 in VN."}, "notes": ["The spectrum is that of independent particles, without local fields or spin–orbit coupling. The free electrons' damping isn't calculated, but taken as 0.1 eV. The transitions between bands are smeared by 0.1 eV, and their lifetimes, which would smooth peaks and dips, are left out.", "A reflectance is a flat surface's at normal incidence, and the colour is that of its mirror reflection in daylight. They and ε are means over polarisations. The film is free-standing and has that mean ε, and the sunlight is AM1.5G. The sphere is far smaller than the wavelength, and a value for a range is a mean over photon energy. The dip is the lowest clear local minimum from 390 to 750 nm, and its place is only rough.", "Local fields would change ε most for light polarised perpendicular to its layers.", "The lowest plasmon is taken as the first energy at which ε₁ rises through zero with an ε₂ under 2, or under 5 if that zero is sharp. The strongest peak of energy loss can lie far higher.", "The remaining notes are on the crystal's structure and ground state.", "A real form can lie above another if it is made at high pressure or temperature. DFT can also misrank two forms, as r²SCAN puts rutile above anatase, and hcp Co above bcc."], "caution": "The crystal's structure or ground state is in some doubt; see the notes after the results.", "values": {"unscreened_plasma_energy_of_free_electrons_eV": 4.9, "least_unscreened_plasma_energy_over_polarisations_eV": 3.98, "polarisation_of_plasmon_and_onset": "across c", "lowest_plasmon_eV": 3.36, "interband_onset_eV": null, "width_of_clear_window_above_plasmon_eV": 0.0, "reflectance_percent": {"450 nm": 45, "550 nm": 61, "633 nm": 68, "650 nm": 66}, "permittivity_at_633_nm": {"ε1": -11, "ε2": 12}, "dip_in_reflectance": {"wavelength_nm": 690, "reflectance_percent": 65}, "interband_ε2": {"0.5 eV": 26, "0.75 eV": 45, "1 eV": 35, "1.25 eV": 25, "1.5 eV": 21, "2 eV": 11, "3 eV": 3.8, "5 eV": 5.5}, "plasmonic_quality_−ε1/ε2_at_633_nm": 0.94, "colour_CIELAB": {"L*": 82, "a*": 3, "b*": 17, "C*": 17}, "sunlight_absorbed_by_an_opaque_piece_percent": 37, "daylight_through_a_10_nm_film_percent": 45, "width_of_hyperbolic_range_eV": 0.02, "absorption_of_a_small_sphere_in_water_um2_per_um3": {"400 to 700 nm": 33, "700 to 1350 nm": 5.8}, "mean_interband_ε2_from_800_to_2500_nm": 31}, "structure": {"cell": {"a": 3.821, "c": 19.919}, "sites": [["Ni", "6c", 0, 0, 0.1316], ["Te", "6c", 0, 0, 0.2577]], "relaxed_in": "r²SCAN+rVV10", "starting_structure": "a calculated one from the Materials Project"}, "ground_state": {"method": "r²SCAN+rVV10", "program": "dft", "energy_above_hull_meV_per_atom": 26, "magnetic_order": "none"}, "notes_on_the_results": {"notes": ["The free electrons' plasma energy is 4.90 eV (5.3 across c and 4.0 along c). The plasmon is given for light polarised across c, where the crystal conducts best. With the transitions between bands, the lowest plasmon lies at 3.36 eV, where that polarisation's ε₁ rises through zero and ε₂, with the free electrons' part, is 3.2. With such a loss a zero counts only if its width is under a fifth of its energy, and this one's width is 0.65 eV. By axis, the lowest plasmons are: 3.36 eV across c and 2.48 eV along c.", "Up to 8 eV, the mean ε₂ of the transitions between bands has local peaks of 47 at 0.8 eV and 7.8 at 4.4 eV. For light polarised across c, the ε₂ of the transitions between bands is already over 1 at 0.3 eV, the lowest energy that is looked at, so no onset is given. It is over 1 at the plasmon, so no clear window, in which it would stay under 1, opens there.", "At 633 nm, by axis, ε is −14 + 13i across c and −5.7 + 10i along c. Depending on the polarisation, it reflects 73% across c and 57% along c, a contrast of 15 points by the unrounded values.", "Between 0.5 and 5 eV, a small sphere of it in water absorbs with its most prominent peak at 3.11 eV, where its cross-section for each volume is 59 μm² per μm³ and ε is −2.3 + 3.7i for the polarisation that absorbs most. The sphere's plasmon needs ε₁ near −3.5 and a small ε₂.", "From 2.48 eV to 3.36 eV, ε₁ is negative for one polarisation and positive for another, and that is the widest of several such stretches. But to count as hyperbolic it has to be larger in size than ε₂ in both, and no such range is 0.05 eV wide. Within that stretch it comes nearest at 2.76 eV, where ε is −5.2 + 5.1i across c and 2.9 + 2.6i along c.", "The remaining notes are on the crystal's structure and ground state.", "The crystal lies 26 meV per atom above another structure of this formula, one built by analogy with a form of NiSe, in space group R3m."]}, "run_times": {"this_property": ["r²SCAN+rVV10 single point with independent-particle optics (4 atoms, 864 k-points, 35 empty bands): 7.1 min on 4 vCPUs (Intel Xeon)."]}}